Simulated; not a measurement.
{"step": "CH3NC(CH3)NC* → CH3CNCH3* + CN*", "face": "RhAl(110)", "about": "Part of a network of reactions for the thermal atomic layer deposition of RhAl on itself. The slab was cut from the crystal at rev-vdW-DF2's lattice (a = 2.990 Å), and is 6.4 Å thick, with its lowest 50% of atoms held and Al and Rh outermost. In rev-vdW-DF2 it had the lowest surface energy of 8 endings of 5 low-index faces that aren't polar, each in its smallest cell, at chemical potentials midway between those of the film's equilibria with its two neighbouring solids. In rev-vdW-DF2's tests of this slab with Cl, CO and an adatom, a finer k-mesh than the energies' moved an energy of adsorption by up to 0.04 eV (2.3%), a wider cell (where the site was the same) by 0.009 eV (0.5%), and more held layers by 0.06 eV (3.7%), where the percentages are of those energies' mean size.", "method": "Plane-wave PAW DFT in our DFT code. rev-vdW-DF2 made the structures and vibrations, from starts that learned potentials proposed, and r²SCAN+rVV10, optB88-vdW and RPBE are single points on those structures. optB88-vdW is close kin to rev-vdW-DF2, so their agreement shows little, and RPBE has no dispersion, so it binds large fragments too weakly. A star marks what is adsorbed. Each fragment is alone in its cell on a clean face, where a film that grows is crowded and rough. Energies are electronic, with no zero-point energy unless they say so. The slab is Al32Rh32, with its lowest 32 atoms held, in a cell of 1.01 nm² by 22.5 Å, with a dipole correction. Its k-mesh is 2×2 shifted for structures and 3×3 for energies, which are extrapolated from a Gaussian smearing of 0.2 eV. Each energy had a search for lower electronic states. rev-vdW-DF2's also tested for a magnet, and the other methods have spin only where it found one. Wavenumbers are with the slab held still, so by the reduced mass the stretch of a bond to one of its atoms is too low, by up to about half where that atom is much the lighter. Reactants and products are each at their lowest found, and apart, from runs that aren't among those timed here. Atoms count as bonded within 1.22 times the sum of their covalent radii plus 0.1 Å, and hollows of different stacking aren't told apart.", "search": "The learned potential PET-MAD began 18 scans and 40 guesses with the bonds half made, and refined the lowest, which it also tried at 24 other places. Another learned potential climbed from 32 copies of the lowest tops. DFT tried 2 of the lowest paths, and a lower one may exist. Moves between sites and conformers are taken to be faster than the step. One calculator jumped between all these structures, which is the likely cause of any warning on its trajectory's energy.", "known_errors": ["Against 15 barriers of small molecules on Ru, Rh, Ir and NiAl, derived from measurements (three are those of functionals that match molecular beams, one of them RPBE), the mean absolute error was 0.41 eV (46% of the mean size) in rev-vdW-DF2, 0.50 (55%) in r²SCAN+rVV10, 0.35 (39%) in optB88-vdW and 0.16 (18%) in RPBE. On average rev-vdW-DF2 put the 7 from the gas 0.56 eV (77%) too low, the 5 splittings on the surface 0.29 eV (31%) too low and the 3 recombinations 0.28 eV (22%) too high. In rev-vdW-DF2, 29 differences between them of over 0.2 eV (0.87 on average) were 58% off, and 86% had the right sign. So rev-vdW-DF2 missed our pass mark (0.2 eV and 25%, with differences under 50% off and 85% right in sign). RPBE met it. Trends between faces are barely tested. No measured case had a halogen, a precursor or a large ligand, or was on Mo or a silicide.", "A random 162 steps were searched again on PET-MAD alone, about three times as hard and from another seed. In rev-vdW-DF2 its top was over 0.1 eV lower (about 14% of a typical barrier) in 24, and that much higher in 11. Only 10 of the lower ones were converged saddles that lead to the products, and those were at most 0.5 eV lower.", "As a test of the program alone, VASP made r²SCAN+rVV10 single points on the same structures for 1099 steps of smaller fragments without spin. Its barriers differed from our DFT code's by a mean 0.004 eV (0.6% of their mean size), and by at most 0.03."], "outcome": "The top is a saddle that was converged on DFT's forces, with a negative curvature along its mode. DFT relaxations from its two sides gave the structures before and after it. Those could stop at 0.05 eV/Å, so either may be a shelf and no true minimum.", "top_above_the_reactants_eV": {"rev-vdW-DF2": 0.78, "r²SCAN+rVV10": 0.64, "optB88-vdW": 0.82, "RPBE": 1.27, "range": "0.63 eV, 72% of their mean size (0.18 eV without RPBE)"}, "reaction_energy_eV": {"rev-vdW-DF2": -0.07, "r²SCAN+rVV10": -0.31, "optB88-vdW": -0.05, "RPBE": 0.23, "range": "0.54 eV, 327% of their mean size (0.26 eV without RPBE)", "signs": "differ, but only by RPBE's"}, "rates": {"about": "By transition-state theory, at kT/h over the highest in free energy of the top and the two sides, with no tunnelling, diffusion or count of equivalent paths. Where two fragments meet, a constant is per site, and is to be multiplied by both coverages. The adsorbate's atoms vibrate harmonically on a rigid slab, with imaginary modes and those under 50 cm⁻¹ raised to that, which understates the entropy of what is loosely bound.", "°C": [200, 300, 400], "forward": {"rev-vdW-DF2_zero_point_change_to_the_top_eV": -0.07, "rev-vdW-DF2_prefactor_over_the_top_at_300_°C_per_s": "7.9e+11", "log10_rate_constant_per_s": {"rev-vdW-DF2": [4.3, 5.7, 6.6], "r²SCAN+rVV10": [5.8, 6.9, 7.6], "optB88-vdW": [3.9, 5.3, 6.3], "RPBE": [-0.9, 1.4, 3.0], "range": [6.7, 5.5, 4.6], "range_without_RPBE": [1.9, 1.6, 1.3]}}, "backward": {"rev-vdW-DF2_zero_point_change_to_the_top_eV": 0.02, "rev-vdW-DF2_prefactor_over_the_top_at_300_°C_per_s": "2.9e+11", "log10_rate_constant_per_s": {"rev-vdW-DF2": [2.2, 3.8, 4.9], "r²SCAN+rVV10": [1.1, 2.9, 4.1], "optB88-vdW": [2.1, 3.7, 4.8], "RPBE": [0.2, 2.2, 3.5], "range": [2.0, 1.6, 1.4], "range_without_RPBE": [1.1, 0.9, 0.8]}}}, "in_rev-vdW-DF2": {"apart": {"CH3NC(CH3)NC*": "C to 2 Al and 2 Rh; N to 1 Al", "CH3CNCH3*": "C to 1 Rh; N to 1 Al and 1 Rh", "CN*": "C to 1 Al and 2 Rh; N to 1 Al"}, "along_the_path": {"before": {"eV_against_the_top_on_the_structures_mesh": -0.04, "parting_N2–C3_Å": 1.51, "bonded": "C to 1 Al and 1 Rh; N to 1 Al; C to 1 Rh; N to 1 Al and 1 Rh"}, "top": {"eV_against_the_top_on_the_structures_mesh": 0.0, "parting_N2–C3_Å": 1.72, "bonded": "C to 1 Al and 1 Rh; N to 1 Al; C to 1 Rh; N to 1 Al and 1 Rh"}, "after": {"eV_against_the_top_on_the_structures_mesh": -1.03, "parting_N2–C3_Å": 3.16, "bonded": "C to 1 Al and 1 Rh; N to 1 Al (×2); C to 1 Rh"}}, "at_the_top": {"bonds_to_the_slab_Å": {"C1–Rh(s)": [1.93], "C1–Al(s)": [2.31], "N2–Al(s)": [2.41], "C3–Rh(s)": [2.12], "N8–Al(s)": [1.93], "N8–Rh(s)": [2.31]}, "own_bonds_Å": {"C1–N2": 1.22, "N2–C3": 1.72, "C3–C4": 1.51, "C3–N8": 1.42, "N8–C9": 1.47}, "bader_charge_e": -1.3, "bader_charges_e": {"C1": 0.43, "N2": -1.26, "C3": 0.36, "C4": 0.05, "N8": -1.26, "C9": 0.31}, "work_function_eV": {"clean": 5.05, "with_it": 4.52}, "d_band_centre_of_the_bonded_atoms_when_clean_eV": -1.61, "largest_move_of_a_slab_atom_Å": 0.18, "wavenumbers_cm-1": "359i 98 126 175 192 227 249 266 283 295 344 398 448 498 545 630 816 980 1008 1062 1082 1128 1173 1344 1389 1408 1421 1426 1442 1731 2907 2933 2975 2995 2999 3041", "structure_Å": "C1 0.00 0.00 1.50; N2 -0.94 0.52 2.08; C3 -1.54 2.10 1.74; C4 -2.40 2.38 2.96; H5 -3.23 1.66 3.01; H6 -1.82 2.30 3.90; H7 -2.81 3.39 2.89; N8 -0.40 2.90 1.53; C9 0.36 3.32 2.73; H10 0.56 2.45 3.38; H11 -0.19 4.08 3.30; H12 1.32 3.75 2.42; Al(s) -1.67 -0.33 -0.06; Rh(s) 1.05 -0.44 -0.05; Rh(s) -2.51 2.14 -0.14; Al(s) 0.33 2.10 -0.07; Rh(s) -0.83 4.48 -0.10"}}, "notes_on_the_results": {"doubts": ["The minimum just after the top lies 0.22 eV below the products apart, so the way back from there is that much higher."]}, "run_times": ["a search for a fragment's poses with the learned potential PET-MAD (76 atoms): 463 s on 16 vCPUs (Intel Xeon).", "a search for a step's saddles with the learned potential PET-MAD (76 atoms): 698 s on 16 vCPUs (Intel Xeon).", "rev-vdW-DF2 search for a saddle and its ends in our DFT code, with the learned potential PET-MAD choosing the steps (76 atoms): 363 s on 16 vCPUs (AMD EPYC).", "rev-vdW-DF2 relaxation of a slab in our DFT code (64 atoms): 21 s on 16 vCPUs (AMD EPYC).", "rev-vdW-DF2 single point on a slab in our DFT code, with a search for lower electronic states, 3 runs (64 to 76 atoms): 12 to 155 s each on 16 vCPUs (AMD EPYC).", "r²SCAN+rVV10 single point on a slab in our DFT code, with a search for lower electronic states, 2 runs (64 to 76 atoms): 55 to 147 s each on 16 vCPUs (AMD EPYC, Intel Xeon).", "optB88-vdW single point on a slab in our DFT code, with a search for lower electronic states, 2 runs (64 to 76 atoms): 19 to 91 s each on 16 vCPUs (AMD EPYC, Intel Xeon).", "RPBE single point on a slab in our DFT code, with a search for lower electronic states, 2 runs (64 to 76 atoms): 16 to 24 s each on 16 vCPUs (AMD EPYC).", "searches for saddles and their ends with a learned potential, and not DFT (76 atoms): 24 s on one shared H100.", "rev-vdW-DF2 force constants of an adsorbate by finite differences in our DFT code, 2 runs (76 atoms): 337 to 399 s each on 16 vCPUs (AMD EPYC)."]}